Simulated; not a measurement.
{"series": "Ni on Al's site in AlN, at each charge, as a scatterer of heat", "what_changes": "the charge", "about": "These values are gathered from the members' own records, and the series may have further members that aren't given here. A pair of members is compared in the methods that have both. The methods disagree on it if two put it in opposite orders, each by more than any stated margin, and it's otherwise too close to tell if one is within that margin. Signs are counted likewise. A percentage is null where the mean size is within the margin. Agreement between methods doesn't show that they're right.", "quantities": [{"quantity": "the thermal resistivity that 1e20 defects per cm³ add at 300 K, in m K/kW", "methods_and_checks": ["Each value is from VASP's force constants in that method, our T-matrix for one defect, and phono3py's Boltzmann equation, with our own sum over the three lowest branches. HSE06 and PBEsol take part of their force constants from r²SCAN, so the three aren't independent. Scattering by free carriers is left out, and for dopants that give them the measured added resistivity is typically four times r²SCAN's. For other impurities r²SCAN's is typically off by a factor of 1.6, either way. Both missed our pass mark of 1.5. Defects nearly always lower the conductivity, so the tally of signs says little here."], "members": [{"member": "a charge of 0", "r²SCAN": 2.63, "HSE06": 2.49, "PBEsol": 3.06}, {"member": "a charge of −1", "note": "It's rough in HSE06, for a reason that its own record gives.", "r²SCAN": 4.84, "HSE06": 5.57}, {"member": "a charge of −2", "note": "It's rough in HSE06, for a reason that its own record gives.", "r²SCAN": 5.0, "HSE06": 4.78, "PBEsol": 5.81}], "agreement": {"all methods": {"on_each_member's_sign": {"agree": 3, "disagree": 0}, "on_each_pair's_order": {"agree": 2, "disagree": 1}}, "HSE06 against r²SCAN": {"on_each_member's_sign": {"agree": 3, "disagree": 0}, "on_each_pair's_order": {"agree": 2, "disagree": 1}, "mean_difference": 0.123, "mean_absolute_difference_as_percent_of_the_mean_size": 8.7, "mean_absolute_difference_in_changes_between_members_as_percent_of_their_mean_size": 40.1}, "PBEsol against r²SCAN": {"on_each_member's_sign": {"agree": 2, "disagree": 0}, "on_each_pair's_order": {"agree": 1, "disagree": 0}, "mean_difference": 0.62, "mean_absolute_difference_as_percent_of_the_mean_size": 16.3, "mean_absolute_difference_in_changes_between_members_as_percent_of_their_mean_size": 16.0}}}, {"quantity": "the fall in the conductivity, as a mean over directions, at 300 K with 1e20 defects per cm³, in per cent", "methods_and_checks": ["Each value is from VASP's force constants in that method, our T-matrix for one defect, and phono3py's Boltzmann equation, with our own sum over the three lowest branches. HSE06 and PBEsol take part of their force constants from r²SCAN, so the three aren't independent. Scattering by free carriers is left out, and for dopants that give them the measured added resistivity is typically four times r²SCAN's. For other impurities r²SCAN's is typically off by a factor of 1.6, either way. Both missed our pass mark of 1.5. Defects nearly always lower the conductivity, so the tally of signs says little here."], "members": [{"member": "a charge of 0", "r²SCAN": 47.2, "HSE06": 45.4, "PBEsol": 48.6}, {"member": "a charge of −1", "note": "It's rough in HSE06, for a reason that its own record gives.", "r²SCAN": 62.1, "HSE06": 65.1}, {"member": "a charge of −2", "note": "It's rough in HSE06, for a reason that its own record gives.", "r²SCAN": 62.9, "HSE06": 61.5, "PBEsol": 64.2}], "agreement": {"margin": 1.0, "all methods": {"on_each_member's_sign": {"agree": 3, "disagree": 0}, "on_each_pair's_order": {"agree": 2, "disagree": 0, "too_close_to_tell": 1}}, "HSE06 against r²SCAN": {"on_each_member's_sign": {"agree": 3, "disagree": 0}, "on_each_pair's_order": {"agree": 2, "disagree": 0, "too_close_to_tell": 1}, "mean_difference": -0.0667, "mean_absolute_difference_as_percent_of_the_mean_size": 3.6, "mean_absolute_difference_in_changes_between_members_as_percent_of_their_mean_size": 30.6}, "PBEsol against r²SCAN": {"on_each_member's_sign": {"agree": 2, "disagree": 0}, "on_each_pair's_order": {"agree": 1, "disagree": 0}, "mean_difference": 1.35, "mean_absolute_difference_as_percent_of_the_mean_size": 2.5, "mean_absolute_difference_in_changes_between_members_as_percent_of_their_mean_size": 0.6}}}, {"quantity": "the guest's mean stiffness against being moved alone, as a change in per cent from that of the atom that it replaces", "methods_and_checks": ["Each value is from VASP's force constants in that method, our T-matrix for one defect, and phono3py's Boltzmann equation, with our own sum over the three lowest branches. HSE06 and PBEsol take part of their force constants from r²SCAN, so the three aren't independent. Scattering by free carriers is left out, and for dopants that give them the measured added resistivity is typically four times r²SCAN's. For other impurities r²SCAN's is typically off by a factor of 1.6, either way. Both missed our pass mark of 1.5."], "members": [{"member": "a charge of 0", "r²SCAN": -31.0, "HSE06": -26.0, "PBEsol": -37.0}, {"member": "a charge of −1", "note": "It's rough in HSE06, for a reason that its own record gives.", "r²SCAN": -48.0, "HSE06": -44.0}, {"member": "a charge of −2", "note": "It's rough in HSE06, for a reason that its own record gives.", "r²SCAN": -68.0, "HSE06": -78.0, "PBEsol": -68.0}], "agreement": {"margin": 2.0, "all methods": {"on_each_member's_sign": {"agree": 3, "disagree": 0}, "on_each_pair's_order": {"agree": 3, "disagree": 0}}, "HSE06 against r²SCAN": {"on_each_member's_sign": {"agree": 3, "disagree": 0}, "on_each_pair's_order": {"agree": 3, "disagree": 0}, "mean_difference": -0.333, "mean_absolute_difference_as_percent_of_the_mean_size": 12.9, "mean_absolute_difference_in_changes_between_members_as_percent_of_their_mean_size": 40.5}, "PBEsol against r²SCAN": {"on_each_member's_sign": {"agree": 2, "disagree": 0}, "on_each_pair's_order": {"agree": 1, "disagree": 0}, "mean_difference": -3.0, "mean_absolute_difference_as_percent_of_the_mean_size": 6.1, "mean_absolute_difference_in_changes_between_members_as_percent_of_their_mean_size": 16.2}}}]}